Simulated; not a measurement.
{"title": "On NiF₂(110), one Ni atom takes 2 NH₃", "sort": "ligand addition", "process": "A model of a step in thermal atomic layer etching. Materials and reagents are varied systematically, so this pair needn't be a known or workable etch.", "surface": "NiF₂(110). The reacting atom is one of the top Ni atoms, chosen for its low coordination. It starts with 5 F as neighbours, of which no F is terminal.", "notation": "Each energy is that of its equation's right side less the left, so it's negative where energy is released. What isn't in square brackets is a gas.", "series": [{"series": "On fluorides and fluorinated surfaces, a metal atom takes 2 NH₃", "what_changes": "the surface", "here": "NiF₂(110)"}, {"series": "On the (110) face of a rutile difluoride, a metal atom takes 2 NH₃", "what_changes": "the compound", "here": "NiF₂"}, {"series": "On NiF₂(110), one Ni atom takes 2 of a neutral base", "what_changes": "the ligand", "here": "NH₃"}, {"series": "On NiF₂(110), one Ni atom takes one NH₃ after another", "what_changes": "their number", "here": 2}], "method": {"slab": "The slab was cut from the crystal, at r²SCAN+rVV10's lattice, as a stoichiometric and nonpolar one whose ending the learned potential PET-MAD chose. Both its sides were relaxed in r²SCAN+rVV10 before its lowest atoms were held. Its ions start in high spin, in an antiferromagnetic order. The searches for lower electronic states keep that order, and no Hubbard U is used. For this record DFT relaxed all but the 30 held atoms of the slab's 108 (Ni₃₆F₇₂), in a periodic cell of 11.26 by 11.26 Å at 109° (1.20 nm²) that is 30 Å high.", "dft": "Plane-wave PAW DFT in our DFT code, with a cutoff of 570 eV (around which the plane waves fade out), the Γ point alone, Gaussian smearing of 0.02 eV and a dipole correction. Each gas is one molecule in a box, at the same cutoff. Structures were converged on r²SCAN+rVV10's own forces, to 0.03 eV/Å unless a doubt says otherwise, by our optimiser, in which a learned potential only chooses the next point. Each energy is then a single point with a search for lower electronic states, magnetic ones included. The values in HSE06-D3(BJ), rev-vdW-DF2, RPBE and ωB97M-V are such single points on r²SCAN+rVV10's structures, and not those methods' own minima or saddles. RPBE has no dispersion term, so can put a state that dispersion binds, as it does a large adsorbed molecule, far too high.", "search": "Each changed surface was searched with the potential PET-MAD-S 1.6, learned from r²SCAN without spin, with D3(BJ) added, in 144 to 528 relaxations from random starts, short hot dynamics, ligands placed anew and hops of anions. That potential was shown Mg in place of Ni, and Zn for the reacting atom. The lowest forms were then annealed and ranked again by a second learned potential, for further starts. Only forms in which every ligand is whole and bonded to the reacting atom, and no other metal atom has moved by over 1.6 Å, were counted. Those counts include a deeper search, from new starts and with more moves of anions, for the surface with 2 NH₃ on its Ni atom and the surface without its Ni atom and 2 F. The vacancy was also searched without the limit on moves. More starts were then made from these states' forms and their relatives' (with other ligands, or more or fewer, on this slab or a like one), and most were first relaxed and ranked with a second learned potential. Such a start led DFT to the given form of [the surface without its Ni atom and 2 F]. This record's counts and times leave out that ranking, and the starts that weren't kept. Molecules' shapes and spins were searched with the learned potential OrbMol-v2. DFT relaxed the lowest one or few of each, and its own lowest is given. A lower form may exist.", "crystal": "The bulk crystal is NiF₂ in the space group P4_2/mnm, relaxed in r²SCAN+rVV10, with a 5×5×7 mesh of k-points. It starts as an antiferromagnet, and its largest moment in μB ends at 1.8 in HSE06-D3(BJ), 1.6 in RPBE, 1.6 in rev-vdW-DF2, 1.7 in r²SCAN+rVV10 and 1.8 in ωB97M-V."}, "known_errors": ["This sort of step hasn't been checked against measurements on surfaces.", "A search with twice the effort and another seed led DFT to a form of one of the changed surfaces over 0.1 eV lower in 11 of 46 repeated cases (by up to 1.33 eV). Those repeats were made without any deeper search. On halides, slabs with 1.5 to 2.1 times the atoms changed 12 cases' energies by 0.076 eV on average (2.1% of their mean size), and by at most 0.22. VASP, on the same structures and where it found the same total moments, changed 26 cases' energies by 0.035 eV on average (1.3% of their mean size), and by at most 0.18. A finer k-mesh changed 24 cases' energies by 0.007 eV on average (0.2% of their mean size), and by at most 0.08.", "With two or more ligands on the atom, one search alone can miss a far lower form. ", "Molecules and crystals passed our check of the changes between like cases, against measured or tabulated enthalpies, which include the vibrations that these energies lack. r²SCAN+rVV10's mean errors, with their shares of the enthalpies' mean size, were 0.17 eV (5%) for 19 sublimations of halides, 0.10 eV (9%) for 13 gaseous dimers and adducts, 0.31 eV (33%) for 9 gas reactions that each exchange two to four F for Cl (half of it from InF₃ alone) and 0.33 eV (35%) for 4 reactions that form gaseous acetylacetonates. In the first two groups its values mostly lie above the enthalpies. On r²SCAN+rVV10's structures the four shares were 4, 8, 50 and 52% in HSE06-D3(BJ); 11, 10, 39 and 46% in rev-vdW-DF2; 43, 42, 41 and 53% in RPBE; 4, 5, 35 and 24% in ωB97M-V.", "Energies are electronic ones, extrapolated to no smearing, with no zero-point, thermal or entropy terms and no spin–orbit coupling. They hold for this slab and coverage, and the slab's size wasn't varied for this case.", "These are differences between minima. No barrier was calculated, nor any decomposition of the ligands, and each gas is the one written molecule, though some would condense or form larger ones."], "doubts": ["Some of these results are doubtful; see the notes after them."], "values": [{"quantity": "energy to take up the last ligand", "definition": "[the surface with 1 NH₃ on its Ni atom] + NH₃ → [the surface with 2 NH₃ on its Ni atom]", "eV": {"r²SCAN+rVV10": -0.13, "HSE06-D3(BJ)": -0.08, "rev-vdW-DF2": -0.2, "RPBE": 0.01, "ωB97M-V": -0.15}, "agreement": "The 4 methods with dispersion agree on the sign, and span 0.12 eV, or 92% of r²SCAN+rVV10's value."}, {"quantity": "energy for the atom to leave with its ligands", "definition": "[the surface with 2 NH₃ on its Ni atom] → [the surface without its Ni atom and 2 F] + NiF₂(NH₃)₂", "eV": {"r²SCAN+rVV10": 4.98, "HSE06-D3(BJ)": 4.62, "rev-vdW-DF2": 3.32, "RPBE": 1.96, "ωB97M-V": 5.09}, "agreement": "The 4 methods with dispersion agree on the sign, and span 1.77 eV, or 36% of r²SCAN+rVV10's value. RPBE, without dispersion, has the same sign as r²SCAN+rVV10."}, {"quantity": "energy for the atom to leave as its plain halide", "definition": "[the starting surface] → [the surface without its Ni atom and 2 F] + NiF₂", "eV": {"r²SCAN+rVV10": 5.49, "HSE06-D3(BJ)": 5.05, "rev-vdW-DF2": 3.97, "RPBE": 2.62, "ωB97M-V": 5.47}, "agreement": "The 4 methods with dispersion agree on the sign, and span 1.52 eV, or 28% of r²SCAN+rVV10's value. RPBE, without dispersion, has the same sign as r²SCAN+rVV10."}, {"quantity": "energy of the whole removal from this site", "definition": "[the starting surface] + 2 NH₃ → [the surface without its Ni atom and 2 F] + NiF₂(NH₃)₂", "eV": {"r²SCAN+rVV10": 3.0, "HSE06-D3(BJ)": 2.84, "rev-vdW-DF2": 1.4, "RPBE": 0.78, "ωB97M-V": 3.2}, "agreement": "The 4 methods with dispersion agree on the sign, and span 1.80 eV, or 60% of r²SCAN+rVV10's value. RPBE, without dispersion, has the same sign as r²SCAN+rVV10."}, {"quantity": "energy of the vacancy's healing", "definition": "[the surface without its Ni atom and 2 F] → [the surface without its Ni atom and 2 F, with its other metal atoms free to change sites]", "eV": {"HSE06-D3(BJ)": -0.96, "rev-vdW-DF2": -0.67, "RPBE": -0.61, "ωB97M-V": -1.03}}, {"quantity": "energy of the whole removal from the bulk crystal", "definition": "[one Ni atom's share of the bulk crystal] + 2 NH₃ → NiF₂(NH₃)₂", "eV": {"r²SCAN+rVV10": 1.04, "HSE06-D3(BJ)": 1.03, "rev-vdW-DF2": -0.12, "RPBE": -0.31, "ωB97M-V": 1.2}, "agreement": "The 4 methods with dispersion disagree on the sign, and span 1.32 eV, or 127% of r²SCAN+rVV10's value. RPBE, without dispersion, has the opposite sign to r²SCAN+rVV10."}], "notes": ["With 2 NH₃, a form with a ligand on a neighbouring atom may lie lower.", "For NiF₂(NH₃)₂, a form whose total moment is 2 μB larger lies only 0.22 eV higher in r²SCAN+rVV10. The other methods didn't calculate it.", "In rev-vdW-DF2 a slab has next to no gap where r²SCAN+rVV10 gives it one, so those values are less sure.", "The energies of leaving and removal are to the vacancy at the atom's own site. Adding the energy of healing gives them once its neighbours have moved.", "HSE06-D3(BJ)'s values are less sure, since the program warned of the surface with 2 NH₃ on its Ni atom and the surface without its Ni atom and 2 F (dispersion reference change).", "D3's coefficients for Ni switch near these structures, by a step of about 0.05 eV for each such atom, so HSE06-D3(BJ)'s values, and any that build on them, are less sure."], "states": {"about": "All of these are r²SCAN+rVV10's, unless a key names another method. An atom's number is its place in the cell, and a bonded neighbour is any atom within about 1.3 times the sum of the covalent radii. Atoms' moments are Hirshfeld's. A slab's gap and edges are those of the whole thin slab at its k-points, surface states and underside included, so they aren't the material's own. Where a molecule has no bound empty level, its LUMO is a state of its box. The dipole is the whole cell's, and is positive where its positive end is on top. Numbers differ from state to state. Positions are those of the reacting atom, its ligands and their bonded neighbours, or of the atoms around a vacancy, with the vacuum along +z.", "each": [{"state": "the starting surface", "formula": "Ni₃₆F₇₂", "bonded_neighbours_Å": {"Ni36": "F79 1.94, F92 1.97, F89 1.97, F96 1.97, F82 1.97"}, "bonds_that_tie_it_to_the_surface_Å": {"Ni36": [1.94, 1.97, 1.97, 1.97, 1.97]}, "bader_charges_e": {"Ni36": 1.47}, "moments_muB": {"cell": 0.0, "Ni36": 1.75, "sizes on the other Ni": "1.72 to 1.75"}, "gap_eV": {"r²SCAN+rVV10": 1.68, "HSE06-D3(BJ)": 4.32}, "band_edges_from_the_vacuum_eV": {"r²SCAN+rVV10": {"highest_filled": -7.09, "lowest_empty": -5.41}, "HSE06-D3(BJ)": {"highest_filled": -8.61, "lowest_empty": -4.3}}, "dipole_e_Å": 0.01, "positions_Å": "Ni36 -0.57 4.46 13.76; F79 -0.59 4.43 11.82; F82 -2.53 4.34 13.92; F89 1.39 4.58 13.86; F92 -1.09 6.36 13.86; F96 -0.04 2.57 13.92"}, {"state": "the surface with 1 NH₃ on its Ni atom", "formula": "Ni₃₆NH₃F₇₂", "bonded_neighbours_Å": {"Ni36": "N109 2.01, F79 2.01, F82 2.02, F96 2.02, F92 2.03, F89 2.03"}, "bonds_that_tie_it_to_the_surface_Å": {"Ni36": [2.01, 2.02, 2.02, 2.03, 2.03]}, "ligands'_bonds_to_metal_atoms_Å": ["NH₃: N109–Ni36 2.01"], "rise_from_its_starting_place_Å": 0.11, "bader_charges_e": {"Ni36": 1.42, "N109": -1.1, "sum over the ligands": 0.17}, "moments_muB": {"cell": 0.0, "Ni36": 1.71, "sizes on the other Ni": "1.72 to 1.75"}, "gap_eV": {"r²SCAN+rVV10": 1.64, "HSE06-D3(BJ)": 4.31}, "dipole_e_Å": 0.53}, {"state": "the surface with 2 NH₃ on its Ni atom", "formula": "Ni₃₆N₂H₆F₇₂", "other_starts_relaxed_by_dft_lie_higher_by_eV": [0.0, 0.0], "bonded_neighbours_Å": {"Ni36": "F82 2.04, F89 2.04, F96 2.22, F92 2.22, N109 2.07, N113 2.07"}, "bonds_that_tie_it_to_the_surface_Å": {"Ni36": [2.04, 2.04, 2.22, 2.22]}, "ligands'_bonds_to_metal_atoms_Å": ["NH₃: N109–Ni36 2.07", "NH₃: N113–Ni36 2.07"], "rise_from_its_starting_place_Å": 0.99, "bader_charges_e": {"Ni36": 1.37, "N109": -1.11, "N113": -1.11, "sum over the ligands": 0.28}, "moments_muB": {"cell": 0.0, "Ni36": 1.72, "sizes on the other Ni": "1.72 to 1.75"}, "gap_eV": {"r²SCAN+rVV10": 1.47, "HSE06-D3(BJ)": 4.15}, "band_edges_from_the_vacuum_eV": {"r²SCAN+rVV10": {"highest_filled": -5.31, "lowest_empty": -3.84}, "HSE06-D3(BJ)": {"highest_filled": -6.85, "lowest_empty": -2.7}}, "dipole_e_Å": 1.2, "positions_Å": "Ni36 -0.57 4.46 14.75; F82 -2.55 4.35 14.24; F89 1.40 4.56 14.22; F92 -1.06 6.35 13.70; F96 -0.08 2.56 13.71; N109 -0.67 5.90 16.23; H110 -1.25 6.71 16.02; H111 0.28 6.29 16.24; H112 -0.91 5.60 17.17; N113 -0.48 3.02 16.24; H114 -0.21 3.32 17.17; H115 0.09 2.20 16.01; H116 -1.43 2.64 16.26"}, {"state": "NH₃", "formula": "NH₃", "bader_charges_e": {"N1": -1.05}}, {"state": "the surface without its Ni atom and 2 F", "formula": "Ni₃₅F₇₀", "other_starts_relaxed_by_dft_lie_higher_by_eV": [0.14, 0.14, 0.57], "bonded_neighbours_Å": {"F78": "Ni16 1.91, Ni18 1.91", "F91": "Ni27 1.89, Ni30 1.90", "F88": "Ni25 1.89, Ni35 1.90", "F81": "Ni21 1.89, Ni30 1.90", "F95": "Ni19 1.89, Ni35 1.90", "Ni27": "F91 1.89, F98 1.91, F92 1.96, F89 2.01, F90 2.06", "Ni25": "F88 1.89, F97 1.91, F86 1.96, F89 2.01, F87 2.06", "Ni21": "F81 1.89, F96 1.91, F83 1.96, F80 2.01, F82 2.06"}, "moments_muB": {"cell": -2.0, "sizes on the other Ni": "1.72 to 1.76"}, "gap_eV": {"r²SCAN+rVV10": 1.38, "HSE06-D3(BJ)": 4.0}, "dipole_e_Å": 0.45, "positions_Å": "Ni21 -3.81 2.78 13.78; Ni25 2.66 6.13 13.78; Ni27 -0.04 8.06 13.78; F78 -0.59 4.43 11.79; F81 -2.70 4.29 13.97; F88 1.55 4.61 13.94; F91 -1.11 6.51 13.94; F95 -0.04 2.39 13.97"}, {"state": "NiF₂(NH₃)₂", "formula": "NiN₂H₆F₂", "other_starts_relaxed_by_dft_lie_higher_by_eV": [0.22, 0.35], "bonded_neighbours_Å": {"Ni1": "F2 1.78, F3 1.78, N8 1.89, N4 1.89"}, "bader_charges_e": {"Ni1": 1.06, "F2": -0.72, "F3": -0.73, "N4": -1.04, "N8": -1.04}, "homo_lumo_gap_eV": {"r²SCAN+rVV10": 2.42, "HSE06-D3(BJ)": 5.2}, "positions_Å": "Ni1 8.44 7.99 8.21; F2 8.73 9.53 7.36; F3 8.16 6.45 9.05; N4 10.18 8.06 8.93; H5 10.32 7.24 9.51; H6 10.31 8.90 9.48; H7 10.87 8.07 8.18; N8 6.70 7.91 7.49; H9 6.13 8.66 7.87; H10 6.30 7.01 7.74; H11 6.73 8.03 6.48"}, {"state": "NiF₂", "formula": "NiF₂", "bonded_neighbours_Å": {"Ni1": "F3 1.70, F2 1.70"}, "bader_charges_e": {"Ni1": 1.26, "F3": -0.63}, "moments_muB": {"molecule": 2.0, "Ni1": 1.64, "F2": 0.18, "F3": 0.18}}, {"state": "the surface without its Ni atom and 2 F, with its other metal atoms free to change sites", "formula": "Ni₃₅F₇₀", "other_starts_relaxed_by_dft_lie_higher_by_eV": [0.0], "bonded_neighbours_Å": {"Ni27": "F91 1.92, F78 1.94, F81 1.98, F99 1.99, F97 2.00", "F78": "Ni27 1.94, Ni16 2.00, Ni18 2.00", "F91": "Ni27 1.92, Ni30 1.92", "F81": "Ni30 1.97, Ni27 1.98, Ni21 2.00", "Ni35": "F74 1.94, F85 1.96, F99 1.96, F93 1.99, F97 1.99", "Ni19": "F95 1.92, F98 1.96, F80 2.02, F94 2.04, F64 2.05, F99 2.05", "Ni25": "F89 1.89, F88 1.92, F86 1.97, F87 2.02, F97 2.03", "F88": "Ni25 1.92, Ni23 1.96"}, "moments_muB": {"cell": -2.0, "sizes on the other Ni": "1.72 to 1.77"}, "gap_eV": {"r²SCAN+rVV10": 1.51, "HSE06-D3(BJ)": 4.19}, "dipole_e_Å": 0.5}]}, "notes_on_the_results": {"doubts": ["The single point of NiF₂(NH₃)₂ has a force of 0.12 eV/Å, where the run that made its structure had 0.01."]}, "run_times": ["r²SCAN+rVV10 relaxation in our DFT code, with the learned potential PET-MAD choosing the steps, 11 runs (105 to 116 atoms): 218 to 803 s each on 16 vCPUs (AMD EPYC, AMD EPYC 9755, Intel Xeon).", "r²SCAN+rVV10 single point in our DFT code, with a search for lower electronic states, 11 runs (105 to 116 atoms): 169 to 336 s each on 16 vCPUs (AMD EPYC, AMD EPYC 9755, Intel Xeon, Intel Xeon 6975P-C).", "search for low forms with the learned potential PET-MAD and D3(BJ), 8 runs (105 to 116 atoms): 1,153 to 3,221 s each on 16 vCPUs (AMD EPYC, Intel Xeon).", "rev-vdW-DF2 single point in our DFT code, with a search for lower electronic states, 5 runs (105 to 116 atoms): 96 to 186 s each on 16 vCPUs (AMD EPYC, AMD EPYC 9755, Intel Xeon).", "RPBE single point in our DFT code, with a search for lower electronic states, 5 runs (105 to 116 atoms): 66 to 264 s each on 16 vCPUs (AMD EPYC 9755, AMD EPYC 9R45, Intel Xeon, Intel Xeon 6975P-C).", "HSE06-D3(BJ) single point in our DFT code, with a search for lower electronic states, 2 runs (105 to 108 atoms): 355 to 1,352 s each on 16 vCPUs (AMD EPYC, Intel Xeon).", "ωB97M-V single point in our DFT code, with a search for lower electronic states, 2 runs (105 to 108 atoms): 1,122 to 6,798 s each on 16 vCPUs (AMD EPYC, Intel Xeon).", "anneals by molecular dynamics, and relaxations with a learned potential, and not DFT, 4 runs (105 to 116 atoms): 63 to 120 s each on one shared H100.", "HSE06-D3(BJ) single point in our DFT code, with a search for lower electronic states, 3 runs (105 to 116 atoms): 20 to 27 s each on one H100.", "ωB97M-V single point in our DFT code, with a search for lower electronic states, 3 runs (105 to 116 atoms): 47 to 66 s each on one H100.", "search for a molecule's low forms with the learned potential OrbMol-v2, 3 runs (3 to 11 atoms): 17 to 31 s each on 8 vCPUs (AMD EPYC).", "r²SCAN+rVV10 relaxation of a molecule in our DFT code, with the learned potential OrbMol-v2 choosing the steps, 5 runs (3 to 11 atoms): 15 to 215 s each on 16 vCPUs (AMD EPYC, Intel Xeon).", "r²SCAN+rVV10 single point of a molecule in our DFT code, with a search for lower electronic states, 3 runs (3 to 11 atoms): 36 to 413 s each on 8 vCPUs (AMD EPYC, AMD EPYC 9755).", "rev-vdW-DF2 single point of a molecule in our DFT code, with a search for lower electronic states, 3 runs (3 to 11 atoms): 23 to 61 s each on 8 vCPUs (AMD EPYC, AMD EPYC 9755).", "RPBE single point of a molecule in our DFT code, with a search for lower electronic states, 3 runs (3 to 11 atoms): 12 to 37 s each on 8 vCPUs (AMD EPYC, Intel Xeon).", "HSE06-D3(BJ) single point of a molecule in our DFT code, with a search for lower electronic states (4 atoms): 23 s on 8 vCPUs (AMD EPYC).", "ωB97M-V single point of a molecule in our DFT code, with a search for lower electronic states (4 atoms): 68 s on 8 vCPUs (AMD EPYC).", "r²SCAN+rVV10 single point of a molecule in our DFT code, with a search for lower electronic states, 2 runs (11 atoms): 75 to 83 s each on 16 vCPUs (AMD EPYC, AMD EPYC 9755).", "HSE06-D3(BJ) single point of a molecule in our DFT code, with a search for lower electronic states (11 atoms): 20 s on one H100.", "ωB97M-V single point of a molecule in our DFT code, with a search for lower electronic states (11 atoms): 35 s on one H100.", "HSE06-D3(BJ) single point of a molecule in our DFT code, with a search for lower electronic states (3 atoms): 16 s on one H200.", "ωB97M-V single point of a molecule in our DFT code, with a search for lower electronic states (3 atoms): 18 s on one H200.", "r²SCAN+rVV10 single point of the bulk crystal in our DFT code, with a search for lower electronic states (6 atoms): 13 s on 16 vCPUs (Intel Xeon).", "rev-vdW-DF2 single point of the bulk crystal in our DFT code, with a search for lower electronic states (6 atoms): 5 s on 16 vCPUs (AMD EPYC).", "RPBE single point of the bulk crystal in our DFT code, with a search for lower electronic states (6 atoms): 11 s on 16 vCPUs (AMD EPYC).", "HSE06-D3(BJ) single point of the bulk crystal in our DFT code, with a search for lower electronic states (6 atoms): 12 s on one H100.", "ωB97M-V single point of the bulk crystal in our DFT code, with a search for lower electronic states (6 atoms): 13 s on one H100."]}